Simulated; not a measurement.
{"formula": "Ba2Pd4CuGe3", "space_group": "P-4m2", "property": "relaxed structure and formation energy", "method": {"name": "r²SCAN", "program": "dft", "known_error": "On alloys and other crystals with few anions or none in our tests, it missed measured formation enthalpies by 0.05 eV per atom and volumes by 1.5% on average. Its competing phases and elements may have used any of our builds. Put on one zero, their energies agreed within 0.13 meV per atom in nine of ten, but about one magnetic run in fifty ended in another state."}, "notes": ["A learned potential took the relaxation's first steps, and DFT finished it. No distortion of lower symmetry was looked for, except any that an order of spins or orbitals brings, so the crystal may be unstable against one.", "The hull is built from a list of measured and predicted phases of these elements, in the same method. Most of those were relaxed by a learned potential and then loosely by DFT, which in a few left the potential's cell as it was.", "In our tests the cohesive energies of 22 transition metals missed by 0.4 eV per atom on average, and a compound carries its elements' errors in proportion.", "The states at the Fermi level are averaged over about 0.1 eV.", "A label such as Pd1 counts that element's sites, in the structure's order.", "The formation energy is relative to bcc Ba, fcc Pd (ferromagnetic in r²SCAN, unlike the real metal; the moments lower that metal by about 10 meV per Pd atom), fcc Cu and diamond Ge.", "Our list of phases has no other structure of this formula, so none was compared."], "structure": {"cell": {"a": 4.462, "c": 10.416}, "sites": [["Ba", "2g", 0, 0.5, 0.2568], ["Pd", "1a", 0, 0, 0], ["Pd", "1b", 0.5, 0.5, 0], ["Pd", "2g", 0, 0.5, 0.6242], ["Cu", "1c", 0.5, 0.5, 0.5], ["Ge", "1d", 0, 0, 0.5], ["Ge", "2g", 0, 0.5, 0.8817]], "relaxed_in": "r²SCAN", "before_relaxation": {"source": "a calculated one from the Alexandria database", "space_group": "P-4m2", "cell": {"a": 4.532, "c": 10.406}, "sites": [["Ba", "2g", 0, 0.5, 0.256], ["Pd", "1a", 0, 0, 0], ["Pd", "1b", 0.5, 0.5, 0], ["Pd", "2g", 0, 0.5, 0.6254], ["Cu", "1c", 0.5, 0.5, 0.5], ["Ge", "1d", 0, 0, 0.5], ["Ge", "2g", 0, 0.5, 0.883]]}}, "values": {"formation_energy_eV_per_atom": -0.589, "energy_above_hull_meV_per_atom": 73, "cohesive_energy_eV_per_atom": 4.19, "band_gap_eV": 0.0, "states_at_fermi_level_per_eV_per_atom": 0.49, "unenhanced_sommerfeld_coefficient_mJ_per_K2_per_mol_of_atoms": 1.16, "density_g_per_cm3": 7.86, "volume_Å3_per_atom": 20.74, "magnetic_order": "none", "dimensions_of_bonding": 3, "is_polar": false, "nearest_neighbours_Å": {"Pd–Ge": 2.55, "Pd–Cu": 2.58, "Ba–Cu": 3.38}, "neighbours": {"Ba": "2 Cu at 3.38 Å, 6 Ge (2 at 3.38 and 4 at 3.47 Å) and 8 Pd (4 at 3.39 and 4 at 3.48 Å) [1 more Ge at 3.91 Å]", "Pd1 and Pd2": "4 Ge at 2.55 Å, 4 Pd at 3.16 Å and 4 Ba at 3.48 Å", "Pd3": "2 Cu at 2.58 Å, 3 Ge (2 at 2.58 and 1 at 2.68 Å) and 4 Ba at 3.39 Å", "Cu": "4 Pd at 2.58 Å, 4 Ge at 3.16 Å and 4 Ba at 3.38 Å", "Ge1": "4 Pd at 2.58 Å, 4 Cu at 3.16 Å and 4 Ba at 3.38 Å", "Ge2": "5 Pd (4 at 2.55 and 1 at 2.68 Å) and 4 Ba at 3.47 Å [1 more Ba at 3.91 Å]"}, "lowest_mixture_of_other_formulas": [{"formula": "BaPd5Ge3", "space_group": "Cmcm", "share_of_atoms": 0.45, "formation_energy_eV_per_atom": -0.649, "structure_is_from": "Alexandria"}, {"formula": "BaPdGe", "space_group": "P2_13", "share_of_atoms": 0.45, "formation_energy_eV_per_atom": -0.822, "structure_is_by_analogy": true}, {"formula": "Cu", "share_of_atoms": 0.1}], "energy_above_that_mixture_meV_per_atom": 73}, "notes_on_the_results": {"notes": ["No lower state came from starting with parallel or opposed spins."]}, "run_times": {"relaxation_and_ground_state": ["The learned potential PET-MAD, first guess at the structure, which DFT may not use (10 atoms): 12 s on 4 vCPUs (Intel Xeon).", "r²SCAN single point, 11 runs (10 atoms): from 9 s (192 k-points, light settings) to 33 s (192 k-points, spin-polarised, light settings) on 4 vCPUs, summing to 3.1 min.", "r²SCAN single point, 2 runs (20 atoms, spin-polarised, light settings): 24 s (98 k-points) and 37 s (96 k-points) on 16 vCPUs (AMD EPYC).", "r²SCAN relaxation (10 atoms, 196 k-points, 8 steps): 18 s on 16 vCPUs (AMD EPYC).", "r²SCAN single point with band energies (10 atoms, 256 k-points, bands at 121 k-points): 17 s on 16 vCPUs (AMD EPYC).", "Together these used 39 vCPU-minutes."]}}